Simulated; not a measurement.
{"material": "amorphous B₀.₉Hf₀.₁O₁.₅₅ on Si", "family": "amorphous insulators on silicon, germanium and other cubic channels", "design": {"channel": "Si", "host": "B", "guest": "Hf", "share": 0.1, "nitrogen": 0}, "what": "one periodic stack of amorphous B₀.₉Hf₀.₁O₁.₅₅ and Si(001), with two interfaces", "formula": "Hf5B50O101Si88", "method": "A stack is periodic, with two abrupt interfaces on Si(001), and has no native oxide, interlayer, hydrogen or fixed charge. The insulator has just enough extra anions to take the electrons of the faces' cut bonds. The insulator was melted and quenched between the faces by the learned potential PET-MAD, with every mass set to 25 u, under restraints that keep the channel whole, its back bonds free of anions, the anions apart and the film unpolarised. Then r²SCAN relaxed it for up to about eight steps at one k-point, with the channel's inner planes held, and lined up the two sides by the potentials at their atoms. The insulator's edges are medians over 6 cells of the glass alone, which PET-MAD quenched and r²SCAN relaxed. They are from PBE0 with 1/ε∞ of exact exchange, in one snapshot of PET-MAD's zero-point and 300 K vibrations. The channel's edges are HSE06's at r²SCAN's lattice, with the valence edge raised as spin–orbit coupling raises r²SCAN's. The code is our DFT code, but for the channel's lattice and spin–orbit shift and the glass's ε∞, which are VASP's.", "check_against_measurements": {"summary": "This method failed its check, against internal photoemission from one group on 12 channels and photoemission from seven groups on silicon. Between channels, a change in the insulator's conduction edge over the channel's valence edge was 0.68 eV off (root mean square), where 0.5 was allowed and predicting no change gives 0.70. A change of insulator was 0.69 eV off for electrons, against 0.64, and 0.87 for holes, against 0.92. Without silica, both were about twice as far off as predicting no change. Against internal photoemission, the conduction edges of insulators other than silica lay 0.5 eV too low on silicon, on average, and 0.5 eV too high on germanium. Barriers for holes were 0.7 eV too high on average, and Al₂O₃'s and HfO₂'s on silicon 0.9 to 2.3 eV too high. Nine of the alloy channels weren't compared, SiGe among them. The channel's gap, which the barrier for electrons subtracts, is unchecked, as are the density, the permittivity and the bonds.", "properties": {}}, "caveats": ["The potential feels no long-range field, and it sets where the ions near the interface end up, and so the interface's dipole. Melting eight pairs again in r²SCAN moved their mean barriers by up to 0.7 eV, and the standard errors leave that out.", "A stack has a gap if r²SCAN gives it over 0.3 eV at its one k-point. The others are averaged in, and the mean is unsound if they are the majority.", "By our own rule, a cell is partly crystallised if its cations' strongest Bragg peak is over half a perfect crystal's. Glassy ones have 0.15 to 0.4 of it, and some lie between.", "The hybrid's gaps of these glasses can miss those of real films by about 2 eV either way. Silica's is 9.9 eV against a measured 8.9 (Afanas'ev and Stesmans, 2000)."], "this_stack": {"electron_barrier_ev": 3.411, "hole_barrier_ev": 4.941, "r2scan_gap_at_one_k_point_ev": 1.229}, "mean_of_all_stacks": {"electron_barrier_ev": 2.828, "hole_barrier_ev": 5.524, "percent_with_a_gap": 100.0}, "partly_crystallised": false, "strongest_bragg_peak_of_the_cations": 0.204, "mean_atom_of_the_channel_faces": {"bonds_to_insulator_anions": 2.0, "bonds_to_insulator_cations": 0.0, "bonds_along_the_face": 0.0, "share_with_under_four_bonds": 0.0}, "largest_force_left_ev_angstrom": 0.071, "quench_ps": 14.1, "structure_from_learned_potential": {"lattice_angstrom": [[10.88, 0.0, 0.0], [0.0, 10.88, 0.0], [0.0, 0.0, 34.873]], "sites_fractional": [["Si", 0.9754, 0.9743, 0.3888], ["Si", 0.2723, 0.2698, 0.3899], ["Si", 0.0185, 0.5224, 0.3865], ["Si", 0.2221, 0.7258, 0.3905], ["Si", 0.5196, 0.0196, 0.3885], ["Si", 0.7343, 0.2158, 0.3872], ["Si", 0.4781, 0.476, 0.3915], ["Si", 0.772, 0.7668, 0.3903], ["Si", 0.1267, 0.3735, 0.3514], ["Si", 0.3767, 0.127, 0.3507], ["Si", 0.122, 0.8705, 0.3511], ["Si", 0.3719, 0.6209, 0.353], ["Si", 0.626, 0.3721, 0.3533], ["Si", 0.8742, 0.115, 0.3483], ["Si", 0.6255, 0.8718, 0.3519], ["Si", 0.8755, 0.6286, 0.3495], ["Si", 0.9999, 0.2485, 0.3126], ["Si", 0.2488, 0.9995, 0.3131], ["Si", 0.0002, 0.7504, 0.3106], ["Si", 0.2493, 0.4997, 0.3119], ["Si", 0.5019, 0.2513, 0.3119], ["Si", 0.7459, 0.9947, 0.3107], ["Si", 0.4979, 0.7471, 0.3136], ["Si", 0.7482, 0.4985, 0.3131], ["Si", 0.125, 0.125, 0.273], ["Si", 0.375, 0.375, 0.273], ["Si", 0.125, 0.625, 0.273], ["Si", 0.375, 0.875, 0.273], ["Si", 0.625, 0.125, 0.273], ["Si", 0.875, 0.375, 0.273], ["Si", 0.625, 0.625, 0.273], ["Si", 0.875, 0.875, 0.273], ["Si", 0.0, 0.0, 0.234], ["Si", 0.25, 0.25, 0.234], ["Si", 0.0, 0.5, 0.234], ["Si", 0.25, 0.75, 0.234], ["Si", 0.5, 0.0, 0.234], ["Si", 0.75, 0.25, 0.234], ["Si", 0.5, 0.5, 0.234], ["Si", 0.75, 0.75, 0.234], ["Si", 0.125, 0.375, 0.195], ["Si", 0.375, 0.125, 0.195], ["Si", 0.125, 0.875, 0.195], ["Si", 0.375, 0.625, 0.195], ["Si", 0.625, 0.375, 0.195], ["Si", 0.875, 0.125, 0.195], ["Si", 0.625, 0.875, 0.195], ["Si", 0.875, 0.625, 0.195], ["Si", 0.0, 0.25, 0.156], ["Si", 0.25, 0.0, 0.156], ["Si", 0.0, 0.75, 0.156], ["Si", 0.25, 0.5, 0.156], ["Si", 0.5, 0.25, 0.156], ["Si", 0.75, 0.0, 0.156], ["Si", 0.5, 0.75, 0.156], ["Si", 0.75, 0.5, 0.156], ["Si", 0.125, 0.125, 0.117], ["Si", 0.375, 0.375, 0.117], ["Si", 0.125, 0.625, 0.117], ["Si", 0.375, 0.875, 0.117], ["Si", 0.625, 0.125, 0.117], ["Si", 0.875, 0.375, 0.117], ["Si", 0.625, 0.625, 0.117], ["Si", 0.875, 0.875, 0.117], ["Si", 0.0037, 0.9953, 0.0774], ["Si", 0.2508, 0.2484, 0.0766], ["Si", 0.007, 0.4927, 0.0768], ["Si", 0.2486, 0.7504, 0.0764], ["Si", 0.506, 0.994, 0.0791], ["Si", 0.7444, 0.2553, 0.0811], ["Si", 0.501, 0.4999, 0.0773], ["Si", 0.7538, 0.7466, 0.0769], ["Si", 0.1346, 0.3712, 0.0337], ["Si", 0.375, 0.1123, 0.0414], ["Si", 0.1177, 0.8676, 0.0345], ["Si", 0.3837, 0.629, 0.0379], ["Si", 0.6219, 0.3691, 0.0391], ["Si", 0.8747, 0.1339, 0.0464], ["Si", 0.6374, 0.8795, 0.038], ["Si", 0.8746, 0.6131, 0.0388], ["Si", 0.9709, 0.263, 0.0028], ["Si", 0.2704, 0.976, 0.9998], ["Si", 0.0163, 0.7045, 0.9971], ["Si", 0.2498, 0.5217, 0.9968], ["Si", 0.5216, 0.2113, 0.0046], ["Si", 0.748, 0.0335, 0.0034], ["Si", 0.4889, 0.7812, 0.0006], ["Si", 0.7683, 0.468, 0.0006], ["B", 0.454, 0.6806, 0.5049], ["O", 0.6803, 0.2422, 0.7569], ["B", 0.9121, 0.8402, 0.7411], ["B", 0.152, 0.9897, 0.929], ["O", 0.1177, 0.1397, 0.7387], ["B", 0.6531, 0.746, 0.8592], ["O", 0.0434, 0.0474, 0.4233], ["O", 0.9324, 0.0754, 0.6258], ["O", 0.7129, 0.6882, 0.4254], ["B", 0.8074, 0.0862, 0.8578], ["O", 0.5716, 0.3715, 0.9295], ["B", 0.612, 0.135, 0.8329], ["B", 0.0806, 0.456, 0.8947], ["O", 0.1392, 0.6212, 0.9902], ["B", 0.7691, 0.5011, 0.8408], ["O", 0.5134, 0.5938, 0.7791], ["O", 0.1258, 0.1127, 0.4819], ["O", 0.1719, 0.3414, 0.7545], ["O", 0.983, 0.2848, 0.6338], ["O", 0.8244, 0.4997, 0.6054], ["O", 0.3339, 0.4582, 0.7278], ["O", 0.3278, 0.1858, 0.7482], ["O", 0.0399, 0.6116, 0.6769], ["B", 0.9708, 0.6508, 0.7067], ["O", 0.881, 0.5777, 0.722], ["B", 0.5874, 0.5954, 0.8101], ["O", 0.3816, 0.8038, 0.6246], ["O", 0.3329, 0.7159, 0.5134], ["B", 0.0284, 0.0404, 0.8455], ["O", 0.4976, 0.336, 0.5709], ["B", 0.4975, 0.5241, 0.6521], ["O", 0.5016, 0.5778, 0.5207], ["B", 0.861, 0.7089, 0.8341], ["O", 0.7755, 0.4063, 0.8659], ["O", 0.0847, 0.9367, 0.8276], ["B", 0.9521, 0.0556, 0.9559], ["Hf", 0.3729, 0.8726, 0.4659], ["O", 0.487, 0.4129, 0.6341], ["B", 0.5797, 0.7095, 0.9247], ["O", 0.0634, 0.3338, 0.885], ["B", 0.0001, 0.8697, 0.8044], ["O", 0.5233, 0.3537, 0.7323], ["O", 0.4103, 0.4321, 0.863], ["O", 0.8397, 0.0072, 0.9669], ["O", 0.4037, 0.2535, 0.9016], ["B", 0.241, 0.4479, 0.7539], ["B", 0.2696, 0.6601, 0.5444], ["O", 0.2218, 0.0317, 0.9596], ["B", 0.4624, 0.6954, 0.7602], ["B", 0.7037, 0.2085, 0.5099], ["B", 0.2565, 0.6551, 0.7851], ["O", 0.9081, 0.014, 0.8532], ["B", 0.7634, 0.217, 0.4623], ["O", 0.1533, 0.3509, 0.5575], ["O", 0.8612, 0.5862, 0.8429], ["O", 0.6575, 0.4352, 0.5341], ["Hf", 0.3476, 0.5521, 0.9015], ["O", 0.7255, 0.4346, 0.7239], ["O", 0.8546, 0.788, 0.6256], ["O", 0.0483, 0.7206, 0.895], ["O", 0.2069, 0.5401, 0.7777], ["O", 0.3387, 0.7073, 0.7597], ["O", 0.5509, 0.583, 0.9176], ["O", 0.6536, 0.2643, 0.4765], ["B", 0.8663, 0.0814, 0.6604], ["B", 0.0923, 0.6389, 0.6428], ["B", 0.4729, 0.291, 0.9316], ["O", 0.6255, 0.1202, 0.3997], ["B", 0.1359, 0.2555, 0.8635], ["B", 0.6109, 0.4869, 0.9369], ["O", 0.6314, 0.7774, 0.8969], ["O", 0.8219, 0.1972, 0.6718], ["O", 0.9661, 0.9138, 0.7701], ["O", 0.0604, 0.1666, 0.5806], ["B", 0.4522, 0.4487, 0.7171], ["O", 0.993, 0.762, 0.7235], ["O", 0.9026, 0.3985, 0.6843], ["O", 0.0379, 0.5938, 0.6096], ["O", 0.2317, 0.5429, 0.5395], ["B", 0.4357, 0.3983, 0.5985], ["O", 0.9531, 0.7009, 0.9549], ["B", 0.6551, 0.3447, 0.7377], ["O", 0.9646, 0.0423, 0.6944], ["O", 0.7625, 0.7807, 0.8431], ["O", 0.8734, 0.3681, 0.9883], ["O", 0.5555, 0.7523, 0.9599], ["O", 0.9331, 0.3913, 0.4924], ["Hf", 0.5092, 0.1624, 0.756], ["B", 0.1236, 0.12, 0.4433], ["B", 0.9913, 0.1776, 0.6128], ["O", 0.6796, 0.5659, 0.4803], ["O", 0.6288, 0.2551, 0.8455], ["O", 0.1832, 0.5153, 0.8833], ["O", 0.3161, 0.4956, 0.9558], ["O", 0.2644, 0.7869, 0.4305], ["O", 0.2012, 0.6998, 0.6417], ["B", 0.2779, 0.7421, 0.6137], ["O", 0.9461, 0.47, 0.4246], ["O", 0.8741, 0.8713, 0.4045], ["B", 0.9402, 0.4305, 0.4599], ["B", 0.0395, 0.0912, 0.7166], ["O", 0.0859, 0.1477, 0.8498], ["Hf", 0.1849, 0.7919, 0.8668], ["O", 0.3025, 0.9984, 0.4987], ["B", 0.6057, 0.3359, 0.5518], ["O", 0.663, 0.2235, 0.5457], ["B", 0.8173, 0.8822, 0.6405], ["O", 0.3743, 0.3726, 0.4052], ["O", 0.9983, 0.5187, 0.918], ["O", 0.7769, 0.9775, 0.6609], ["B", 0.2203, 0.0888, 0.5073], ["B", 0.614, 0.5254, 0.5115], ["O", 0.4431, 0.2456, 0.9665], ["B", 0.2354, 0.4418, 0.563], ["O", 0.5364, 0.775, 0.7423], ["O", 0.3774, 0.8748, 0.9899], ["O", 0.8044, 0.1479, 0.4935], ["O", 0.6983, 0.0474, 0.8427], ["O", 0.9951, 0.1691, 0.9671], ["O", 0.2293, 0.1542, 0.5401], ["O", 0.1208, 0.6198, 0.4022], ["O", 0.5185, 0.107, 0.8094], ["O", 0.5434, 0.5453, 0.4277], ["O", 0.5532, 0.0342, 0.7213], ["B", 0.0012, 0.6455, 0.9219], ["B", 0.1462, 0.2262, 0.5595], ["O", 0.7023, 0.5192, 0.9612], ["O", 0.6336, 0.1216, 0.9896], ["B", 0.2139, 0.2266, 0.7472], ["O", 0.9637, 0.7575, 0.8179], ["O", 0.3183, 0.4381, 0.5928], ["O", 0.2552, 0.2775, 0.8535], ["O", 0.5003, 0.5287, 0.6913], ["O", 0.2504, 0.7296, 0.5756], ["O", 0.2017, 0.9498, 0.8964], ["O", 0.3332, 0.7254, 0.8918], ["O", 0.5011, 0.6274, 0.6306], ["O", 0.6774, 0.5095, 0.8139], ["O", 0.8187, 0.1994, 0.8745], ["B", 0.3593, 0.3218, 0.8708], ["B", 0.9255, 0.5474, 0.608], ["B", 0.8377, 0.4662, 0.7098], ["O", 0.8121, 0.2376, 0.4272], ["Hf", 0.63, 0.8795, 0.7084], ["B", 0.486, 0.7507, 0.6393], ["O", 0.5679, 0.6809, 0.8393], ["O", 0.7943, 0.8525, 0.7317], ["O", 0.5101, 0.7592, 0.4805], ["O", 0.4618, 0.9682, 0.4278], ["B", 0.8973, 0.2942, 0.6629], ["O", 0.5694, 0.8154, 0.6593], ["B", 0.7373, 0.2878, 0.8624], ["O", 0.2036, 0.1997, 0.4252], ["O", 0.0248, 0.9857, 0.9332], ["O", 0.2221, 0.7178, 0.8163], ["B", 0.6426, 0.6036, 0.4449]]}, "structure_after_r2scan": {"lattice_angstrom": [[10.88, 0.0, 0.0], [0.0, 10.88, 0.0], [0.0, 0.0, 34.873]], "sites_fractional": [["Si", 0.9759, 0.9772, 0.3887], ["Si", 0.2729, 0.2737, 0.3891], ["Si", 0.0206, 0.5264, 0.3865], ["Si", 0.2232, 0.7295, 0.3898], ["Si", 0.5198, 0.0244, 0.3881], ["Si", 0.7331, 0.2195, 0.3867], ["Si", 0.4783, 0.4785, 0.3907], ["Si", 0.7727, 0.771, 0.3896], ["Si", 0.1264, 0.3766, 0.3514], ["Si", 0.3764, 0.1297, 0.3505], ["Si", 0.1222, 0.8736, 0.3511], ["Si", 0.3727, 0.6238, 0.3529], ["Si", 0.6259, 0.3748, 0.353], ["Si", 0.8746, 0.1182, 0.3487], ["Si", 0.6251, 0.8749, 0.3522], ["Si", 0.8756, 0.6303, 0.3498], ["Si", 0.0009, 0.2497, 0.3124], ["Si", 0.2497, 0.0008, 0.3128], ["Si", 0.001, 0.7514, 0.3106], ["Si", 0.2503, 0.5014, 0.3118], ["Si", 0.5026, 0.2522, 0.3116], ["Si", 0.7471, 0.9964, 0.3108], ["Si", 0.4992, 0.7487, 0.3133], ["Si", 0.7492, 0.5, 0.3128], ["Si", 0.125, 0.125, 0.273], ["Si", 0.375, 0.375, 0.273], ["Si", 0.125, 0.625, 0.273], ["Si", 0.375, 0.875, 0.273], ["Si", 0.625, 0.125, 0.273], ["Si", 0.875, 0.375, 0.273], ["Si", 0.625, 0.625, 0.273], ["Si", 0.875, 0.875, 0.273], ["Si", 0.0, 0.0, 0.234], ["Si", 0.25, 0.25, 0.234], ["Si", 0.0, 0.5, 0.234], ["Si", 0.25, 0.75, 0.234], ["Si", 0.5, 0.0, 0.234], ["Si", 0.75, 0.25, 0.234], ["Si", 0.5, 0.5, 0.234], ["Si", 0.75, 0.75, 0.234], ["Si", 0.125, 0.375, 0.195], ["Si", 0.375, 0.125, 0.195], ["Si", 0.125, 0.875, 0.195], ["Si", 0.375, 0.625, 0.195], ["Si", 0.625, 0.375, 0.195], ["Si", 0.875, 0.125, 0.195], ["Si", 0.625, 0.875, 0.195], ["Si", 0.875, 0.625, 0.195], ["Si", 0.0, 0.25, 0.156], ["Si", 0.25, 0.0, 0.156], ["Si", 0.0, 0.75, 0.156], ["Si", 0.25, 0.5, 0.156], ["Si", 0.5, 0.25, 0.156], ["Si", 0.75, 0.0, 0.156], ["Si", 0.5, 0.75, 0.156], ["Si", 0.75, 0.5, 0.156], ["Si", 0.125, 0.125, 0.117], ["Si", 0.375, 0.375, 0.117], ["Si", 0.125, 0.625, 0.117], ["Si", 0.375, 0.875, 0.117], ["Si", 0.625, 0.125, 0.117], ["Si", 0.875, 0.375, 0.117], ["Si", 0.625, 0.625, 0.117], ["Si", 0.875, 0.875, 0.117], ["Si", 0.0016, 0.9977, 0.0778], ["Si", 0.2493, 0.2504, 0.0768], ["Si", 0.0031, 0.4958, 0.0763], ["Si", 0.2462, 0.7534, 0.0777], ["Si", 0.5051, 0.9961, 0.0791], ["Si", 0.7424, 0.257, 0.0809], ["Si", 0.4991, 0.5018, 0.0778], ["Si", 0.7525, 0.7482, 0.0766], ["Si", 0.1319, 0.3744, 0.034], ["Si", 0.3747, 0.1162, 0.0415], ["Si", 0.1171, 0.8705, 0.0355], ["Si", 0.3802, 0.6341, 0.04], ["Si", 0.6181, 0.3717, 0.0387], ["Si", 0.8735, 0.1361, 0.0462], ["Si", 0.6369, 0.8826, 0.0377], ["Si", 0.8717, 0.6171, 0.037], ["Si", 0.9668, 0.2694, 0.0032], ["Si", 0.2694, 0.979, 0.0014], ["Si", 0.0189, 0.7117, 0.9976], ["Si", 0.2481, 0.5278, 0.9994], ["Si", 0.5204, 0.2137, 0.0038], ["Si", 0.7469, 0.038, 0.0029], ["Si", 0.4832, 0.7849, 0.0025], ["Si", 0.762, 0.4704, 0.9997], ["B", 0.4523, 0.6919, 0.5056], ["O", 0.6441, 0.2972, 0.7518], ["B", 0.8812, 0.8868, 0.743], ["B", 0.1524, 0.0093, 0.93], ["O", 0.0799, 0.1829, 0.7517], ["B", 0.6414, 0.7666, 0.8612], ["O", 0.0435, 0.0489, 0.4239], ["O", 0.939, 0.1074, 0.6347], ["O", 0.7118, 0.6946, 0.4251], ["B", 0.7627, 0.1095, 0.86], ["O", 0.5548, 0.3774, 0.9254], ["B", 0.5776, 0.1617, 0.8294], ["B", 0.0444, 0.4757, 0.8996], ["O", 0.1364, 0.6226, 0.9876], ["B", 0.7395, 0.5228, 0.8341], ["O", 0.4823, 0.6432, 0.778], ["O", 0.1212, 0.1286, 0.4817], ["O", 0.1387, 0.3859, 0.7632], ["O", 0.9747, 0.3217, 0.636], ["O", 0.8111, 0.5325, 0.603], ["O", 0.2896, 0.4986, 0.7296], ["O", 0.2922, 0.2318, 0.7498], ["O", 0.0086, 0.6622, 0.6754], ["B", 0.9321, 0.701, 0.7035], ["O", 0.8365, 0.6289, 0.7158], ["B", 0.5596, 0.6367, 0.8083], ["O", 0.3636, 0.8381, 0.6308], ["O", 0.3331, 0.7288, 0.5161], ["B", 0.9834, 0.0606, 0.8508], ["O", 0.5249, 0.3501, 0.5796], ["B", 0.4852, 0.5706, 0.6534], ["O", 0.5012, 0.5891, 0.5214], ["B", 0.8448, 0.7223, 0.8305], ["O", 0.7457, 0.4309, 0.8603], ["O", 0.0435, 0.9594, 0.8334], ["B", 0.9494, 0.066, 0.9552], ["Hf", 0.3693, 0.8824, 0.4653], ["O", 0.505, 0.4568, 0.6382], ["B", 0.5696, 0.7134, 0.9261], ["O", 0.0167, 0.361, 0.8849], ["B", 0.9735, 0.8962, 0.8058], ["O", 0.4826, 0.4019, 0.7272], ["O", 0.3711, 0.4458, 0.8634], ["O", 0.839, 0.0139, 0.9659], ["O", 0.3717, 0.2697, 0.9035], ["B", 0.2048, 0.4931, 0.7582], ["B", 0.274, 0.6769, 0.5481], ["O", 0.2166, 0.0411, 0.9625], ["B", 0.4321, 0.7432, 0.7584], ["B", 0.7127, 0.2247, 0.511], ["B", 0.2309, 0.7044, 0.7845], ["O", 0.8625, 0.0349, 0.8577], ["B", 0.7638, 0.2273, 0.4624], ["O", 0.1768, 0.3591, 0.5615], ["O", 0.8399, 0.5973, 0.831], ["O", 0.6614, 0.4518, 0.5353], ["Hf", 0.3316, 0.5605, 0.9061], ["O", 0.6836, 0.4817, 0.7136], ["O", 0.8423, 0.8232, 0.6333], ["O", 0.0344, 0.7434, 0.8918], ["O", 0.1769, 0.5896, 0.781], ["O", 0.308, 0.7505, 0.7565], ["O", 0.542, 0.5893, 0.9162], ["O", 0.6585, 0.2798, 0.4783], ["B", 0.86, 0.1199, 0.6663], ["B", 0.0638, 0.6901, 0.6419], ["B", 0.4553, 0.2995, 0.931], ["O", 0.6256, 0.1239, 0.4004], ["B", 0.0915, 0.2767, 0.8672], ["B", 0.599, 0.4898, 0.9352], ["O", 0.6164, 0.7888, 0.8992], ["O", 0.8128, 0.2372, 0.6743], ["O", 0.9442, 0.9523, 0.7724], ["O", 0.0706, 0.189, 0.5889], ["B", 0.4043, 0.4963, 0.7156], ["O", 0.9537, 0.8098, 0.7218], ["O", 0.8768, 0.4455, 0.6817], ["O", 0.0188, 0.6372, 0.6083], ["O", 0.237, 0.5586, 0.5457], ["B", 0.4582, 0.4226, 0.6033], ["O", 0.9584, 0.7327, 0.9551], ["B", 0.6154, 0.3956, 0.7308], ["O", 0.9412, 0.082, 0.7038], ["O", 0.7568, 0.791, 0.8483], ["O", 0.8688, 0.3724, 0.9874], ["O", 0.5486, 0.7469, 0.9622], ["O", 0.943, 0.3972, 0.4934], ["Hf", 0.4757, 0.2114, 0.7528], ["B", 0.1216, 0.1268, 0.4427], ["B", 0.9951, 0.2082, 0.6191], ["O", 0.6769, 0.5751, 0.48], ["O", 0.5971, 0.2831, 0.8397], ["O", 0.1618, 0.5138, 0.901], ["O", 0.3287, 0.502, 0.9608], ["O", 0.2662, 0.792, 0.4298], ["O", 0.1683, 0.758, 0.6414], ["B", 0.2622, 0.7797, 0.6163], ["O", 0.9505, 0.4759, 0.4256], ["O", 0.8743, 0.8748, 0.4045], ["B", 0.9489, 0.4365, 0.4608], ["B", 0.0085, 0.1276, 0.7289], ["O", 0.0403, 0.1677, 0.8552], ["Hf", 0.1771, 0.8225, 0.8691], ["O", 0.2941, 0.0076, 0.4979], ["B", 0.6208, 0.3521, 0.5551], ["O", 0.6788, 0.2411, 0.5476], ["B", 0.8054, 0.9205, 0.6462], ["O", 0.3747, 0.3757, 0.4052], ["O", 0.9561, 0.5528, 0.9148], ["O", 0.7657, 0.0195, 0.6646], ["B", 0.2119, 0.0975, 0.5072], ["B", 0.614, 0.538, 0.5118], ["O", 0.4405, 0.2463, 0.9656], ["B", 0.2522, 0.4548, 0.5673], ["O", 0.5061, 0.8247, 0.741], ["O", 0.3733, 0.8772, 0.9888], ["O", 0.8081, 0.1594, 0.4937], ["O", 0.6557, 0.0715, 0.8429], ["O", 0.9907, 0.1797, 0.9663], ["O", 0.218, 0.1553, 0.5417], ["O", 0.1226, 0.624, 0.4023], ["O", 0.4897, 0.1364, 0.8034], ["O", 0.5448, 0.5476, 0.4269], ["O", 0.52, 0.0858, 0.7173], ["B", 0.9843, 0.6761, 0.9205], ["B", 0.1536, 0.2365, 0.5638], ["O", 0.6918, 0.5149, 0.9597], ["O", 0.6333, 0.1259, 0.9883], ["B", 0.1788, 0.271, 0.7548], ["O", 0.9395, 0.7775, 0.812], ["O", 0.3401, 0.4549, 0.5955], ["O", 0.2126, 0.2926, 0.8586], ["O", 0.4408, 0.583, 0.6902], ["O", 0.2561, 0.7507, 0.5785], ["O", 0.2085, 0.9772, 0.8971], ["O", 0.3113, 0.7315, 0.8933], ["O", 0.5025, 0.6721, 0.6319], ["O", 0.6391, 0.5403, 0.8109], ["O", 0.773, 0.2244, 0.8755], ["B", 0.32, 0.3371, 0.8737], ["B", 0.9099, 0.5841, 0.6059], ["B", 0.8005, 0.5148, 0.7034], ["O", 0.8095, 0.2454, 0.4269], ["Hf", 0.6041, 0.931, 0.7092], ["B", 0.4759, 0.7932, 0.641], ["O", 0.5521, 0.7225, 0.8374], ["O", 0.7621, 0.907, 0.7369], ["O", 0.5061, 0.7683, 0.4803], ["O", 0.4591, 0.9762, 0.4277], ["B", 0.8837, 0.335, 0.6634], ["O", 0.5596, 0.864, 0.6591], ["B", 0.7012, 0.3143, 0.8593], ["O", 0.2025, 0.2036, 0.4241], ["O", 0.0248, 0.0027, 0.931], ["O", 0.2072, 0.7729, 0.8155], ["B", 0.6418, 0.6091, 0.444]]}, "definitions": "The barrier for holes is the channel's valence edge less the insulator's, and that for electrons is the insulator's conduction edge less the channel's. By our own rule, the glass's valence edge passes over one filled level for every 20 anions, which in oxides usually puts it 0.2 to 0.7 eV under the highest, and with nitrogen can put it further. Its conduction edge passes over up to as many empty levels that are spread over fewer than ten atoms.", "run_times": ["r²SCAN and HSE06 on the channel's crystal in our DFT code (8 atoms): 26 s on 16 vCPUs (Intel Xeon).", "melt, quench and vibrations of the glass with PET-MAD, 6 runs (125 atoms): 3,006 to 3,530 s each on 4 vCPUs (AMD EPYC, Intel Xeon).", "r²SCAN relaxation of the glass in our DFT code, 6 runs (125 atoms): 363 to 659 s each on 16 vCPUs (AMD EPYC).", "levels of the glass in our DFT code, once with HSE06 and twice with dielectric-dependent PBE0, 6 runs (125 atoms): 236 to 703 s each on 16 vCPUs (AMD EPYC, Intel Xeon).", "melt and quench of the insulator on the channel with PET-MAD, 10 runs (244 atoms): 592 to 1,449 s each on 16 vCPUs (AMD EPYC, Intel Xeon).", "r²SCAN relaxation of the stack in our DFT code, 10 runs (244 atoms): 160 to 281 s each on 16 vCPUs (AMD EPYC, Intel Xeon)."]}